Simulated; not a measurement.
{"formula": "Hf4TiIn", "space_group": "C2/m", "property": "magnetic ground state among collinear orders", "method": {"name": "r²SCAN", "program": "dft", "known_error": "On metals with no moment on V to Ni or in an f shell in our tests, it told rightly whether a magnet has a net moment or is an antiferromagnet in 4 of 7, gave moments to 7 of 18 that have no magnetic order, and made weak magnets' moments several times too large. Its competing phases and elements may have used any of our builds. Put on one zero, their energies agreed within 0.13 meV per atom in nine of ten, but about one magnetic run in fifty ended in another state."}, "notes": ["The moments are spins alone, and a site's is that within a sphere whose radius is about 0.4 of its atom's shortest bond.", "A label such as Hf1 counts that element's sites, in the structure's order.", "The values with spin–orbit coupling rest on a further run, with no atom moved and the spins started along c. All the others leave it out.", "The polarisation is averaged over about 0.1 eV.", "r²SCAN can give a metal moments that are too large, or that the real one lacks, and can choose the wrong order."], "caution": "Some of these results are doubtful; see the notes after them.", "structure": {"cell": {"a": 5.344, "b": 9.386, "c": 5.352, "beta": 108.23}, "sites": [["Hf", "4g", 0, 0.3378, 0], ["Hf", "4h", 0, 0.1654, 0.5], ["Ti", "2a", 0, 0, 0], ["In", "2d", 0, 0.5, 0.5]], "relaxed_in": "r²SCAN", "starting_structure": "a calculated one from the Alexandria database"}, "values": {"magnetic_order": "ferromagnetic", "kind_of_order_is_decided_in_this_method": false, "net_moment_μB_per_formula_unit": 0.73, "magnetisation_T": 0.067, "site_moments_μB": {"Hf1": -0.04, "Hf2": -0.05, "Ti": 0.81}, "spin_polarisation_at_fermi_level_percent": 26, "with_spin_orbit": {"sizes_of_spin_moments_μB": {"Ti": 0.79}, "net_spin_moment_μB_per_formula_unit": 0.74}, "without_it_on_the_same_k_points": {"sizes_of_spin_moments_μB": {"Ti": 0.8}, "net_spin_moment_μB_per_formula_unit": 0.74}, "list_of_orders": [{"order": "parallel spins", "energy_meV_per_magnetic_atom": 0}, {"order": "spins opposed in half of the Ti–Ti pairs at 5.35 Å and half at 5.40 Å", "energy_meV_per_magnetic_atom": 4.2}, {"order": "spins opposed in half of the Ti–Ti pairs at 5.35 Å and 1/4 at 5.40 Å", "energy_meV_per_magnetic_atom": 5.2}, {"order": "spins opposed in all of the Ti–Ti pairs at 5.35 Å and half at 5.40 Å (0.6 μB on Ti)", "energy_meV_per_magnetic_atom": 10.7}]}, "ground_state": {"method": "r²SCAN", "program": "dft", "energy_above_hull_meV_per_atom": 75}, "notes_on_the_results": {"notes": ["By their coarse meshes of k-points, the list's energies can be several meV off.", "The magnetic order is undecided, since the lowest states are too close to rank with confidence. One of them has opposed spins and no net moment, and the values are for another.", "This is the lowest state found from eight collinear starts. The list's distances and energies, per Ti, are from rougher runs with fewer k-points, on the structure relaxed from parallel spins. With the two compared states relaxed and with the full k-points, the best other state lies 3.8 meV per Ti higher. The list leaves out further states, from +14.4 up."]}}